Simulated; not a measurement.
{"formula": "K2NiVS4", "space_group": "Fddd", "property": "lattice thermal conductivity", "of": {"temperature_K": 600}, "method": {"name": "the phonons' Boltzmann equation with three-phonon, four-phonon and isotope scattering but none by spins, and wave-like tunnelling between branches, on forces from r²SCAN+rVV10", "program": "The DFT code, phono3py 4.13 and FourPhonon 1.3, with our own scripts for the force constants", "known_error": "In our tests near 300 K, some in PBEsol, crystals that were too anharmonic for this method or had imaginary modes came out at 0.3 to 4 times the measured value."}, "notes": ["The crystal is taken as perfectly ordered, and any mixing of its elements on one kind of site, as in a solid solution, would usually lower the conductivity, and greatly if their masses differ widely.", "The forces are those of the antiferromagnetic state that was calculated, at 0 K. Heat that the spins carry is left out, and so is their scattering of phonons. That scattering would lower the lattice's part, above all where the spins are disordered. In our test at 300 K, MnF₂, MnO and MnTe, and NiO and Fe₂O₃ with a U, came out at 0.7 to 1.4 times their measured conductivities, but Cr₂O₃ at 3.4 times.", "Wavevectors q are in the reciprocal axes of the conventional cell.", "The remaining notes are on the crystal's structure and ground state.", "r²SCAN's large moments can open a gap in a chalcogenide or pnictide of Fe, Co or Ni that is really a metal, as FeSe is, though a real gap may also be over twice as wide.", "r²SCAN+rVV10 can choose the wrong magnetic order, or give one to a crystal that really has none."], "caution": "Some of these results are doubtful; see the notes after them.", "values": {"conductivity_W_per_m_K": null}, "structure": {"origin_choice": 2, "cell": {"a": 5.319, "b": 12.81, "c": 22.253}, "sites": [["K", "16g", 0.125, 0.125, 0.3024], ["Ni", "8a", 0.125, 0.125, 0.125], ["V", "8b", 0.125, 0.125, 0.625], ["S", "32h", 0.1181, 0.2754, 0.8213]], "relaxed_in": "r²SCAN+rVV10", "starting_structure": "a calculated one from the Alexandria database"}, "ground_state": {"method": "r²SCAN+rVV10", "program": "dft", "energy_above_hull_meV_per_atom": 0, "magnetic_order": "antiferromagnetic"}, "notes_on_the_results": {"notes": ["The conductivity isn't settled, since at 600 K the calculated widths of its phonons are on average 11.0% of their frequencies, and we trust this perturbation theory only up to 8%. Without four-phonon scattering, whose calculated rates are unsure once they are so high, the mean width would be 6.9%. The fitted force constants give no imaginary phonon.", "The solution itself came to 0.58 W/(m K), as a mean over directions. That and the figures below may be far off, and count as no values. In our tests, crystals that were too anharmonic mostly came out at 0.4 to 0.9 times their measured conductivities, but CuI at 4 times. The force constants were fitted to the forces in 86 randomly displaced supercells, with Born charges found by perturbation theory with PBEsol+U, on the crystal as relaxed in that, with a U of 6.2 eV on Ni and 2.4 eV on V.", "By direction, the solution came to 0.98 W/(m K) along a, 0.42 along b and 0.34 along c.", "The heat capacity is 1.70 MJ/(m³ K). In displacements as large as classical thermal motion's, the cubic forces are 28% of the harmonic ones. The strongest bonds set that figure, which says little of a loosely held atom. Over all the modes, most of which carry little heat, the phonons' widths are on average 11.0% of their frequencies, and would be 6.9% without four-phonon scattering. Four-phonon collisions make 24% of the scattering of those that carry the heat.", "Half of the heat is carried by phonons below 48 cm⁻¹, and nine tenths below 136, in a spectrum that reaches 495 and whose widest gap runs from 211 to 283. Half is carried by free paths of over 2.8 nm, in modes that hold 1.6% of the heat capacity. Half is carried by phonons that are faster than 2.0 km/s, and half by those that live longer than 1.3 ps. These medians follow whichever modes still carry the heat, so more scattering can raise them. Those figures are of the mean over directions. In the worst one, half of the heat is carried by modes that hold 0.18% of the heat capacity, and the carriers' velocities have a median component that way of 1.4 km/s, and their lifetimes a median of 2.8 ps. In the best, those are 2.2%, 1.8 km/s and 0.81 ps.", "By frequency, in steps of 20 cm⁻¹ from zero, the shares of the heat are 17, 21, 28, 8, 8, 5, 5, 2, 2 and 2%, with 3% above 200. By branch, counted from the lowest at each wavevector, the first 6 carry 18, 15, 14, 12, 8 and 3%, and the other 42 together 29%.", "These are the 8 modes with the largest shares of the heat on this mesh of 540 wavevectors, each with its number of equivalent wavevectors, its frequency, speed and lifetime, and their joint share: branch 3 at q = (0, 1/5, 0), ×2, 19 cm⁻¹, 3.5 km/s, 16 ps, 3.8%; branch 4 at q = (1/9, 1/5, 0), ×4, 44 cm⁻¹, 5.2 km/s, 2.2 ps, 2.5%; branch 3 at q = (0, 1/5, 1/3), ×4, 24 cm⁻¹, 3.1 km/s, 6.4 ps, 2.0%; branch 3 at q = (0, 0, 1/3), ×2, 18 cm⁻¹, 3.6 km/s, 8.6 ps, 1.9%; branch 4 at q = (1/9, 1/5, 1/3), ×8, 47 cm⁻¹, 4.0 km/s, 1.7 ps, 1.8%; branch 2 at q = (0, 1/5, 1/3), ×4, 15 cm⁻¹, 2.0 km/s, 9.4 ps, 1.3%; branch 1 at q = (1/9, 0, 1/3), ×4, 18 cm⁻¹, 2.8 km/s, 3.9 ps, 1.3%; branch 3 at q = (1/9, 0, 0), ×2, 41 cm⁻¹, 5.6 km/s, 1.4 ps, 1.2%. The modes nearest Γ also stand for the longer waves that the mesh misses, so their shares, and those of the lowest frequencies, depend on the mesh. The four-phonon rates are sampled at random, so the lifetime and share of a mode that is scattered mostly that way can be far off.", "It would be 24% higher without four-phonon scattering, the same with one isotope of each element, and the same by relaxation times. Tunnelling between modes gives 41% of it, or 0.24 W/(m K), which is left out of the shares of the heat above. Our own correction for the longest sound waves, which phono3py's mesh samples poorly, gives 6% of the conductivity. In grains of 100 nm, whose walls scatter every phonon, it is 0.56 W/(m K), or 97% as much. That includes 0.24 W/(m K) of tunnelling, which was calculated again with the walls' scattering added to the modes' widths. Of the heat in those grains, tunnelling aside, half is carried below 50 cm⁻¹ and nine tenths below 139, and the lowest three branches carry 45%. With tunnelling, the conductivity within such a grain is 0.96 W/(m K) along a, 0.39 along b and 0.32 along c. Tunnelling isn't calculated again for the mean values without four-phonon scattering and with one isotope of each element, but is held at 0.24 W/(m K).", "By the fitted force constants, the lowest optical mode at Γ is 34 cm⁻¹, moving the atoms mostly along a, with 42% of its kinetic energy on S, 21% on K, 21% on Ni and 16% on V; and the lowest mode of the waves that double the cell, at the zone-boundary point q = (0, 0, 1), is 16 cm⁻¹, with 42% of its kinetic energy on S, 21% on K, 20% on Ni and 17% on V. Under 40 cm⁻¹ the fit can be off by tens of cm⁻¹, and can hide a weak instability. A mode can be low because its atoms are heavy, so these shares needn't show which atom is held most loosely.", "At 600 K its phonons are strongly damped. Heat then also shifts their frequencies, which is left out, and can change the value by a third or more.", "A separate calculation of its harmonic spectrum, by frozen waves, found no imaginary mode at its own wavevectors."]}, "run_times": {"this_property": ["Drawing of randomly displaced supercells: 2 s on 4 vCPUs (AMD EPYC).", "r²SCAN+rVV10 single point, 90 runs (spin-polarised): from 34 s (48 atoms, 20 k-points) to 9.7 min (80 atoms, 18 k-points) on 16 vCPUs, summing to 4.6 h.", "PBEsol+U single point, 4 runs (16 atoms, spin-polarised): from 28 s (20 k-points, light settings) to 47 s (30 k-points) on 4 vCPUs (Intel Xeon), summing to 2.4 min.", "PBEsol+U single point (16 atoms, 160 k-points, spin-polarised): 26 s on 16 vCPUs (Intel Xeon).", "PBEsol+U search for the lowest filling of the orbitals, 2 runs (16 atoms, 12 k-points, spin-polarised, light settings): 28 s to 2.1 min each on 4 vCPUs (Intel Xeon).", "PBEsol+U relaxation (16 atoms, 30 k-points, spin-polarised, 6 steps): 30 s on 16 vCPUs (Intel Xeon).", "PBEsol+U single point with band energies, 4 runs (16 atoms, 160 k-points, spin-polarised): from 17 s (bands at 15 k-points) to 59 s (bands at 42 k-points) on 16 vCPUs, summing to 2.2 min.", "PBEsol+U DFPT permittivity and Born charges with their ground state (16 atoms, 48 k-points, 320-point k-mesh for the field's response in a reduced basis, spin-polarised): 6.3 min on 32 vCPUs (Intel Xeon).", "phono3py and FourPhonon, phonon Boltzmann transport with three-phonon scattering and randomly sampled four-phonon processes, after a fit of force constants to given forces (16 atoms, 540 three-phonon q-points): 4.2 min on 16 vCPUs (Intel Xeon).", "Together these used 79 vCPU-hours."]}}